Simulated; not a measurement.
{"material": "amorphous Ti₀.₇Si₀.₃O₂ on 4H-SiC", "family": "amorphous insulators on GaN and silicon carbide", "design": {"channel": "4H-SiC", "host": "Ti", "guest": "Si", "share": 0.3, "nitrogen": 0}, "what": "one cell of amorphous Ti₀.₇Si₀.₃O₂", "formula": "Ti25O72Si11", "method": "Quenched from the melt with the learned potential PET-MAD, which also gave the vibrations, and relaxed with its cell in r²SCAN (our DFT code). The gap with vibrations is from one snapshot, so its difference from the gap at rest is noisy. A gap is at Γ. It passes over one filled level for every 20 anions, and up to as many empty ones that are spread over fewer than ten atoms. The number of empty levels that are passed over is 1 in r²SCAN, 2 in HSE06, and in dielectric-dependent PBE0 0 at rest and 4 in the snapshot. So those four gaps may not all end on the same level. With no empty level passed over in each, and the same filled ones, the gaps would be 3.61, 4.84, 6.47 and 6.28 eV. Our DFT code is version 0.2.0, and VASP is version 6.6.1, in our patched build r10. PET-MAD gives forces in two ways, as the gradient of its energy and by a quicker direct prediction, which needn't agree with it. This cell was quenched with the gradient, and the glasses in the method's own check against measurements with the direct forces. The optical permittivity is from r²SCAN in VASP.", "check_against_measurements": {"summary": "Barriers for holes were compared with 18 photoemission values from three groups, mostly of simple oxides on GaN. A change of insulator within one group's values was 0.63 eV off, against 1.03 eV for predicting no change, but among the metal oxides alone it was hardly better than predicting no change. Barriers for electrons failed the same check (1.6 eV off, no better than no change), and oxynitrides, the interface's own dipole and the other properties are unchecked.", "properties": {"barrier for holes": {"bar": "missed, with an error in a change of 0.63 eV, where 0.5 was allowed and predicting no change gives 1.03", "least_change_taken_as_resolved": "0.65 eV"}}, "failed": {"barrier for electrons": "an error in a change of 1.63 eV, against a bar of 0.50 and 1.60 for predicting no change"}}, "known_limit": "Against 12 measured cases on GaN and SiC, ten of this method's conduction edges were within about 0.8 eV, as often high as low. MgO's was about 3 eV too low, and that of an oxide of Al and Ti 1.5 eV too high. So a change in the barrier for electrons between insulators was no better than predicting none.", "caveats": ["By our own rule, a cell is partly crystallised if its cations' strongest Bragg peak is over half a perfect crystal's. Glassy ones have 0.15 to 0.4 of it, and some lie between.", "The hybrid's gaps of these glasses can miss those of real films by about 2 eV either way. Silica's is 9.9 eV against a measured 8.9 (Afanas'ev and Stesmans, 2000), and MgO's barriers on GaN are 2.3 eV for holes and 0.1 for electrons, against a measured 1.2 and 2.8 (Supardan and colleagues, 2019)."], "quench_ps": 13.8, "partly_crystallised": false, "density_g_cm3": 2.41, "optical_permittivity_zz": 2.979, "gap_ev": {"r2scan": 3.66, "hse06": 4.94, "dielectric_dependent_pbe0": 6.471, "dielectric_dependent_pbe0_with_vibrations": 6.531}, "cations": {"Si": {"anions_around": 4.0, "median_bond_angstrom": 1.627}, "Ti": {"anions_around": 4.44, "median_bond_angstrom": 1.83}}, "largest_force_left_ev_angstrom": 0.051, "structure_from_learned_potential": {"lattice_angstrom": [[12.165, 0.0, 0.0], [0.0, 12.165, 0.0], [0.0, 0.0, 12.165]], "sites_fractional": [["Ti", 0.4132, 0.0345, 0.6815], ["O", 0.8054, 0.6476, 0.1392], ["O", 0.9524, 0.1455, 0.494], ["Ti", 0.1206, 0.7895, 0.2142], ["Ti", 0.2366, 0.8415, 0.8193], ["Ti", 0.1676, 0.6073, 0.7806], ["O", 0.8757, 0.7589, 0.3699], ["Ti", 0.7468, 0.8569, 0.3672], ["Ti", 0.8668, 0.2217, 0.2269], ["O", 0.2022, 0.4493, 0.307], ["Si", 0.6408, 0.0878, 0.3096], ["O", 0.5782, 0.3151, 0.5565], ["O", 0.6515, 0.9879, 0.397], ["Si", 0.236, 0.9891, 0.0598], ["Ti", 0.4965, 0.0134, 0.0826], ["Si", 0.5791, 0.8098, 0.946], ["Ti", 0.0422, 0.7923, 0.666], ["O", 0.0849, 0.8885, 0.793], ["Ti", 0.0304, 0.4288, 0.9699], ["O", 0.5418, 0.0508, 0.7623], ["O", 0.8614, 0.5524, 0.563], ["O", 0.1239, 0.5019, 0.8794], ["O", 0.765, 0.1284, 0.2855], ["Ti", 0.2047, 0.9593, 0.5003], ["O", 0.1907, 0.31, 0.7397], ["O", 0.1569, 0.0968, 0.0749], ["Si", 0.2508, 0.2062, 0.7961], ["O", 0.9319, 0.0584, 0.6951], ["O", 0.7535, 0.3914, 0.6663], ["O", 0.6641, 0.9002, 0.8957], ["O", 0.8012, 0.3572, 0.2259], ["O", 0.0018, 0.2256, 0.2906], ["O", 0.5155, 0.7413, 0.8487], ["O", 0.6668, 0.7973, 0.4666], ["Ti", 0.8848, 0.6931, 0.8097], ["O", 0.4868, 0.0192, 0.5554], ["O", 0.7647, 0.3468, 0.4547], ["O", 0.6442, 0.726, 0.026], ["O", 0.2942, 0.833, 0.4677], ["Ti", 0.5009, 0.5676, 0.3025], ["O", 0.3786, 0.8809, 0.7554], ["O", 0.7284, 0.9762, 0.6161], ["O", 0.9735, 0.0849, 0.9192], ["O", 0.1884, 0.7514, 0.6815], ["Ti", 0.1146, 0.3889, 0.6419], ["O", 0.2763, 0.2335, 0.9255], ["O", 0.0815, 0.8692, 0.3361], ["O", 0.2353, 0.6028, 0.4629], ["O", 0.9954, 0.7267, 0.531], ["Si", 0.6885, 0.7094, 0.1507], ["O", 0.1581, 0.1104, 0.7867], ["O", 0.7533, 0.1852, 0.5942], ["Si", 0.8548, 0.478, 0.6737], ["O", 0.4043, 0.6897, 0.6505], ["O", 0.2973, 0.2969, 0.1784], ["Ti", 0.6112, 0.9239, 0.5522], ["O", 0.2689, 0.0036, 0.6175], ["O", 0.3969, 0.4906, 0.2305], ["O", 0.494, 0.8752, 0.0265], ["O", 0.969, 0.5385, 0.0516], ["O", 0.0036, 0.74, 0.1383], ["O", 0.8625, 0.1887, 0.0849], ["Ti", 0.5183, 0.3117, 0.4203], ["O", 0.3525, 0.0451, 0.0968], ["O", 0.9306, 0.3346, 0.9092], ["O", 0.5713, 0.1937, 0.3553], ["O", 0.9722, 0.4151, 0.6835], ["O", 0.1854, 0.6646, 0.2634], ["Ti", 0.977, 0.8554, 0.4411], ["Ti", 0.3388, 0.7001, 0.5095], ["Ti", 0.7411, 0.4312, 0.3368], ["Ti", 0.2172, 0.2345, 0.0628], ["O", 0.4465, 0.6534, 0.4082], ["O", 0.3776, 0.338, 0.3797], ["Si", 0.165, 0.5682, 0.3548], ["Ti", 0.0355, 0.0332, 0.7974], ["O", 0.0673, 0.9142, 0.5601], ["Si", 0.3154, 0.39, 0.2703], ["O", 0.2458, 0.7076, 0.8745], ["Si", 0.919, 0.6604, 0.0716], ["O", 0.3595, 0.1678, 0.7309], ["O", 0.5816, 0.44, 0.3538], ["O", 0.1134, 0.3172, 0.5109], ["Si", 0.4669, 0.7785, 0.7289], ["O", 0.8249, 0.5601, 0.7749], ["O", 0.892, 0.806, 0.718], ["Ti", 0.0674, 0.1976, 0.426], ["O", 0.1891, 0.5187, 0.663], ["O", 0.8932, 0.7207, 0.9551], ["O", 0.2429, 0.9382, 0.9367], ["O", 0.7563, 0.1484, 0.8654], ["O", 0.0248, 0.6587, 0.7628], ["O", 0.0352, 0.5586, 0.3844], ["O", 0.2026, 0.8872, 0.1395], ["Ti", 0.6429, 0.0482, 0.8647], ["O", 0.7024, 0.8187, 0.2257], ["O", 0.1082, 0.3326, 0.0533], ["O", 0.6007, 0.6279, 0.2131], ["Ti", 0.8765, 0.1958, 0.9384], ["Ti", 0.8458, 0.0691, 0.5759], ["Si", 0.7127, 0.3075, 0.573], ["O", 0.8025, 0.5586, 0.3528], ["O", 0.5746, 0.0409, 0.2059], ["O", 0.5629, 0.0956, 0.9823], ["O", 0.8625, 0.9516, 0.4462], ["O", 0.5645, 0.8304, 0.6584], ["O", 0.1692, 0.0846, 0.4237], ["Ti", 0.9124, 0.6194, 0.4414]]}, "structure_after_r2scan": {"lattice_angstrom": [[12.257, 0.088, -0.301], [0.088, 12.225, -0.365], [-0.301, -0.365, 12.238]], "sites_fractional": [["Ti", 0.432, 0.0581, 0.6651], ["O", 0.7988, 0.6478, 0.132], ["O", 0.9501, 0.1412, 0.504], ["Ti", 0.1152, 0.79, 0.2288], ["Ti", 0.2347, 0.8274, 0.8437], ["Ti", 0.164, 0.599, 0.7963], ["O", 0.868, 0.7526, 0.385], ["Ti", 0.7416, 0.8514, 0.3757], ["Ti", 0.8739, 0.2098, 0.2271], ["O", 0.2037, 0.449, 0.2952], ["Si", 0.6496, 0.0827, 0.2986], ["O", 0.5786, 0.3248, 0.5355], ["O", 0.6597, 0.9975, 0.3963], ["Si", 0.232, 0.9829, 0.0853], ["Ti", 0.4912, 0.0131, 0.0798], ["Si", 0.5891, 0.8266, 0.9336], ["Ti", 0.0429, 0.7836, 0.6814], ["O", 0.0843, 0.887, 0.8042], ["Ti", 0.0256, 0.4316, 0.9763], ["O", 0.5451, 0.0689, 0.7724], ["O", 0.8691, 0.5455, 0.5579], ["O", 0.113, 0.4958, 0.8855], ["O", 0.7722, 0.1171, 0.2742], ["Ti", 0.206, 0.9466, 0.507], ["O", 0.1751, 0.2993, 0.756], ["O", 0.1567, 0.0941, 0.0935], ["Si", 0.2466, 0.1946, 0.7929], ["O", 0.9252, 0.053, 0.6957], ["O", 0.754, 0.3967, 0.6526], ["O", 0.6724, 0.9241, 0.9103], ["O", 0.8085, 0.3447, 0.2193], ["O", 0.004, 0.2139, 0.3037], ["O", 0.5482, 0.766, 0.8156], ["O", 0.6509, 0.811, 0.4686], ["Ti", 0.8837, 0.6956, 0.813], ["O", 0.5055, 0.0745, 0.5461], ["O", 0.7614, 0.3415, 0.4411], ["O", 0.6458, 0.742, 0.0171], ["O", 0.291, 0.8233, 0.4548], ["Ti", 0.5042, 0.5643, 0.2761], ["O", 0.3611, 0.8611, 0.7818], ["O", 0.7204, 0.9826, 0.6185], ["O", 0.9997, 0.1125, 0.9061], ["O", 0.1846, 0.7349, 0.705], ["Ti", 0.1116, 0.3823, 0.6549], ["O", 0.2673, 0.2067, 0.926], ["O", 0.0739, 0.8629, 0.3556], ["O", 0.2465, 0.5959, 0.4605], ["O", 0.9968, 0.7209, 0.5398], ["Si", 0.6824, 0.7106, 0.1409], ["O", 0.167, 0.091, 0.7587], ["O", 0.7479, 0.1882, 0.5819], ["Si", 0.8558, 0.4796, 0.6681], ["O", 0.4189, 0.7032, 0.6296], ["O", 0.2988, 0.2929, 0.1663], ["Ti", 0.6039, 0.9515, 0.5413], ["O", 0.3001, 0.9905, 0.6089], ["O", 0.3922, 0.4882, 0.2112], ["O", 0.489, 0.8831, 0.0003], ["O", 0.9724, 0.545, 0.0622], ["O", 0.9926, 0.7479, 0.1529], ["O", 0.8872, 0.1755, 0.0859], ["Ti", 0.5272, 0.3169, 0.3956], ["O", 0.3529, 0.0307, 0.1226], ["O", 0.9153, 0.3453, 0.9176], ["O", 0.5788, 0.1935, 0.3309], ["O", 0.9696, 0.4136, 0.6883], ["O", 0.1795, 0.663, 0.2684], ["Ti", 0.9757, 0.8488, 0.4587], ["Ti", 0.3533, 0.6969, 0.4893], ["Ti", 0.7455, 0.4248, 0.325], ["Ti", 0.2077, 0.2269, 0.0591], ["O", 0.4552, 0.6494, 0.3862], ["O", 0.3854, 0.3461, 0.364], ["Si", 0.1666, 0.5657, 0.3531], ["Ti", 0.0412, 0.0323, 0.7895], ["O", 0.077, 0.9044, 0.5768], ["Si", 0.3165, 0.3923, 0.2568], ["O", 0.2427, 0.693, 0.8968], ["Si", 0.9141, 0.6641, 0.0767], ["O", 0.3566, 0.1776, 0.7272], ["O", 0.5872, 0.4396, 0.3269], ["O", 0.1145, 0.3087, 0.5215], ["Si", 0.4603, 0.801, 0.7174], ["O", 0.8217, 0.5665, 0.7662], ["O", 0.8923, 0.8039, 0.7235], ["Ti", 0.0653, 0.1858, 0.4399], ["O", 0.1908, 0.5069, 0.6774], ["O", 0.8918, 0.7204, 0.9609], ["O", 0.2338, 0.9264, 0.9633], ["O", 0.758, 0.1558, 0.8814], ["O", 0.0216, 0.6559, 0.7738], ["O", 0.0399, 0.5568, 0.3845], ["O", 0.1948, 0.8896, 0.1653], ["Ti", 0.6378, 0.0686, 0.8855], ["O", 0.6969, 0.8115, 0.233], ["O", 0.1013, 0.3284, 0.0511], ["O", 0.5922, 0.6273, 0.1844], ["Ti", 0.8863, 0.2029, 0.9428], ["Ti", 0.8414, 0.0699, 0.5747], ["Si", 0.7118, 0.3101, 0.5574], ["O", 0.8057, 0.5523, 0.346], ["O", 0.5861, 0.0181, 0.1973], ["O", 0.5484, 0.1113, 0.9962], ["O", 0.86, 0.9455, 0.4608], ["O", 0.507, 0.8947, 0.6424], ["O", 0.1643, 0.0706, 0.4391], ["Ti", 0.9159, 0.6127, 0.4424]]}, "run_times": ["r²SCAN and HSE06 on the channel's crystal in our DFT code (8 atoms): 8 s on 16 vCPUs (Intel Xeon).", "melt and quench of the insulator on the channel with PET-MAD, 10 runs (279 atoms): 758 to 2,045 s each on 16 vCPUs (AMD EPYC, Intel Xeon).", "r²SCAN relaxation of the stack in our DFT code, 10 runs (375 atoms): 203 to 342 s each on 16 vCPUs (AMD EPYC, Intel Xeon).", "melt, quench and vibrations of the glass with PET-MAD, on its energy's gradient, 6 runs (108 atoms): 2,874 to 3,163 s each on 4 vCPUs (Intel Xeon).", "r²SCAN relaxation of the glass in our DFT code, 6 runs (108 atoms): 190 to 304 s each on 16 vCPUs (AMD EPYC).", "levels of the glass in our DFT code, once with HSE06 and twice with dielectric-dependent PBE0, 6 runs (108 atoms): 334 to 1,108 s each on 16 vCPUs (AMD EPYC, Intel Xeon)."]}